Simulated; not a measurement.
{"formula": "TiGeO4", "space_group": "P2_1/c", "property": "point defect", "of": {"defect": "Ti vacancy"}, "method": {"name": "r²SCAN supercell at one k-point, searched from several starting structures in PBEsol, corrected for its size, and set against HSE06's band edges", "program": "VASP 6.6.1, with our DFT code for the band edges and the permittivity, and pydefect 0.10.1 for the correction", "known_error": "This sort of defect wasn't checked systematically, but donors' levels deeper than 0.1 eV were 0.4 eV from measured ones on average, and anion vacancies' 0.6 eV, and localised holes were up to 0.8 eV too deep; formation energies were 0.5 eV off for Schottky and Frenkel pairs, nearly all in halides, and a like calculation of neutral oxygen vacancies was 0.8 eV off."}, "notes": ["Charges from +2 to −4 were calculated, in a supercell of 96 atoms whose images lie 10.7 Å apart. There, at one mean-value k-point, away from Γ, VASP relaxed 45 defect structures with PBEsol, and then, with r²SCAN, the best at each charge that the defect held. A relaxation stops, often at its first step in the second functional, once it is predicted to gain under 4 meV more in the first or 8 meV in the second, and that gain is counted. One that runs out of steps may have up to 50 meV left. The size correction (after Kumagai and Oba) uses a static permittivity of 33 to 188 by axis.", "At a charge of −2 or above, the vacancy's holes can bond the anions around it in many ways. So further starting structures brought those anions together, or moved one towards the empty site. The most promising new structures, if any, were also relaxed in r²SCAN, and count where it finds them clearly lower. A still lower one isn't ruled out.", "Only the nearest neighbours are listed, so longer bonds may be left out. In such a compound of Ti, HSE06's gap may be too wide as well as too narrow, and the levels' depths err with it. The edges' error also passes into the formation energies of charged states, and of those with a shallow or localised carrier.", "The remaining notes are on the crystal's structure and ground state.", "The gap in r²SCAN is typically 20 to 30% too narrow, by our tests."], "caution": "Some of these results are doubtful; see the notes after them.", "structure": {"cell": {"a": 5.373, "b": 4.492, "c": 5.347, "beta": 113.47}, "sites": [["Ti", "2a", 0, 0, 0], ["Ge", "2d", 0.5, 0, 0.5], ["O", "4e", 0.1603, 0.1864, 0.3554], ["O", "4e", 0.3534, 0.7023, 0.6571]], "relaxed_in": "r²SCAN", "starting_structure": "a calculated one from the Alexandria database"}, "values": {"host_band_gap_eV": 3.22, "stable_charges": null, "transition_levels": [{"charges": "-2/-3", "above_valence_band_eV": null, "below_conduction_band_eV": null}, {"charges": "-3/-4", "above_valence_band_eV": 1.12, "below_conduction_band_eV": 2.11, "kind": "hole localised at the defect"}], "formation_energy_with_fermi_level_at_valence_band_top_eV": {"+1": 5.88, "-2": null, "-3": 10.03, "-4": 11.14}, "formation_energy_with_fermi_level_in_mid_gap_eV": 4.7, "growth_for_these_energies": {"favours_the_defect": "most", "chemical_potentials_from_elements_at_0_K_eV": {"Ti": -7.78}, "in_equilibrium_with": ["the phases into which the crystal would decompose, in its place", "O₂ gas at 1000 K and 1 bar", "solid TiO₂ from the Materials Project"]}, "opposite_growth": {"chemical_potentials_from_elements_at_0_K_eV": {"Ti": -4.53}, "in_equilibrium_with": ["the phases into which the crystal would decompose, in its place", "elemental Ge", "solid GeO₂ from the Materials Project", "solid TiO₂ from the Materials Project"], "adds_to_formation_energy_eV": 3.25}, "unpaired_electrons": {"-3": 1, "-4": 0}, "capture_of_a_carrier": {"charge_before": -3, "captures": "electron", "zero_phonon_line_eV": 2.11, "relaxation_energy_eV": 0.94, "mean_phonon_energy_meV": 58, "huang_rhys_factor": 16.1, "classical_barrier_to_nonradiative_capture_eV": 0.37, "emission_peak_if_radiative_eV": 1.17, "emission_width_at_300_K_eV": 0.61}}, "ground_state": {"method": "r²SCAN", "program": "our DFT code", "energy_above_hull_meV_per_atom": 46, "magnetic_order": "none"}, "notes_on_the_results": {"notes": ["Aligned by the mean electrostatic potential, HSE06's valence-band top lies 0.76 eV below r²SCAN's, and its conduction-band bottom 0.53 eV above r²SCAN's, whose gap is 1.93 eV with the supercell's settings. Unless it is said below, a deep level stays put while those edges move, so its depth changes by that edge's shift.", "The level (−2/−3) isn't given: a further hole may well be held like the one before it, but this method can't show how deeply. At the level (−3/−4) the hole is localised on a single O (one with 2 Ge neighbours). Its energy is taken from the orbital that it empties, in the distorted cell with that orbital filled, since r²SCAN would spread it out, and moves with the valence-band top from r²SCAN to HSE06.", "At a charge of −4, its 6 nearest O (at first 1.94 to 1.97 Å away) move about 0.1 Å outwards. At a charge of +1, with one unpaired electron and 74% of the atoms' spin on two O, one O atom nearby moves 1.9 Å, into the empty site, and then has 2 O at 1.34 to 1.37 Å. At a charge of −3 the defect has the localised hole. 76% of its orbital is on one O, with 9% on another O nearby. The first O's 2 bonds to Ge, of 1.79 Å, lengthen by 0.10 Å.", "At a charge of +2 it or the atoms near it can rearrange, but the best such structure that was found misses being stable by 0.43 eV where it comes nearest: one O atom nearby moves 1.6 Å towards the site, and then has 2 O at 1.42 to 1.49 Å, and 5 atoms have between them formed 3 O–O bonds of 1.42 to 1.49 Å.", "These energies put the crystal 46 meV per atom above its competing phases of other formulas, so it is taken as level with them, which narrows the chemical potentials' range or fixes them.", "At a charge of −3 the defect can capture an electron from the conduction-band bottom, which frees 2.11 eV. The atoms then move, by 1.9 amu^½ Å in mass-weighted distance, and give 0.94 eV to phonons, so the emission peaks at 1.17 eV. Of that relaxation, 0.29 eV is the correction for the cell's size, mostly for the ions' polarisation beyond it. The motion and its forces are only those within the cell. By the forces that set off that motion, the phonons' mean energy is 58 meV, and so the Huang–Rhys factor is 16. That makes the band 0.55 eV wide at half its height in the cold, and 0.61 eV at 300 K. The two states' parabolas cross 0.37 eV up, which is the classical barrier to capture without light. Any error in HSE06's gap passes into these energies. Stiff modes rule the phonons' mean energy, so the Huang–Rhys factor is a lower bound. In our tests in GaN, this method's emission peaks were 0.15 to 0.9 eV too low.", "These further numbers aren't settled. A state at a charge of −2 isn't counted, since this method can't put a further, loosely held hole on the same footing as the trapped first one. If it is counted, then by r²SCAN's own states, at +2, +1, 0, −1, −2, −3 and −4, without the trapped one, (+1/−4) lies 1.05 eV above the valence-band top, and the metastable (−2/−3) lies 1.35 eV below the conduction-band bottom. A carrier in a wide orbital is counted from its band edge there, and moves with it from r²SCAN to HSE06. The energy of so spread a hole depends on the cell. At its one k-point, the perfect crystal's highest filled level lies 0.14 eV below the valence-band top.", "With the Fermi level at the conduction-band bottom, Ge on Ti's site and a distant vacancy of Ge together cost 1.1 eV less, so there this vacancy may turn into such a pair. Whether a charge more positive than −2 is stable isn't known, since that turns on an energy that this method can't give.", "These numbers aren't settled, and are only for information. The charges that came out stable are +1, −3 and −4. With the Fermi level at the valence-band top, the formation energy came out at 6.31 eV at a charge of +2, 6.97 eV at 0, 8.09 eV at −1 and 10.01 eV or less at −2. A bound isn't a run's energy, but that of the next charge with a weakly bound carrier added. Counted from the valence-band top, the runs put the level (+1/−3) at 1.03 eV.", "O₂ is taken as no richer than at 1000 K and 1 bar, and all else is at 0 K. With the Fermi level less than 0.44 eV below the conduction-band bottom its energy is below zero, so it would form until it had pushed the Fermi level back."]}, "run_times": {"this_property": ["Our DFT code, r²SCAN single point (12 atoms, 72 k-points): 7 s on 4 vCPUs (Intel Xeon).", "Our DFT code, HSE06 single point with band energies (12 atoms, 90 k-points, bands at 1 k-point): 43 s on 16 vCPUs (Intel Xeon).", "Our DFT code, r²SCAN single point with band energies (12 atoms, 160 k-points, bands at 4 k-points): 13 s on 4 vCPUs (Intel Xeon).", "Our DFT code, r²SCAN DFPT Γ-point phonons, permittivity and Born charges with their ground state (12 atoms, 120 k-points, further k-points of its own for the field's response): 38 s on 16 vCPUs (AMD EPYC).", "Our DFT code, r²SCAN DFPT Γ-point phonons with their ground state (12 atoms, 480 k-points): 62 s on 16 vCPUs (AMD EPYC).", "pydefect, finite-size charge corrections, 44 runs: 2 to 4 s each on 4 vCPUs, summing to 1.7 min.", "Its runs, timed or not, include those on the perfect crystal, and any on an element, but not those behind its hull of competing phases."]}}